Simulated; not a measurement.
{"formula": "Fe7Ni", "space_group": "Im-3m", "property": "vacancy", "of": {"defect": "Ni vacancy", "charge": 0}, "method": {"name": "r²SCAN supercell, relaxed in a fixed cell", "program": "dft", "known_error": "In 25 pure metals the vacancy's energy was 0.3 eV from the measured one on average and up to 1.1 eV off; no alloy or metallic compound was checked, and of magnetic compounds only two oxides, whose O vacancies were 0.3 and 0.9 eV too high."}, "notes": ["It is in a ferromagnetic supercell of 64 atoms that repeats every 9.9 Å.", "In the compound the chemical potential of Ni is at most its element's, and wherever it is lower, the vacancy costs less by as much.", "The remaining notes are on the crystal's structure and ground state.", "r²SCAN puts the magnetic metals Cr, Fe and Co too low in energy beside many of their compounds, so one that has been made can seem unstable, most of all where that element is among its competing phases.", "r²SCAN can give a metal moments that are too large, or that the real one lacks, and can choose the wrong order."], "values": {"formation_energy_with_its_atom_put_in_its_element_eV": 2.38, "the_same_with_no_atom_moved_eV": 2.75, "element_as": "ferromagnetic fcc Ni (space group Fm-3m)", "change_of_net_moment_muB": -1.4}, "structure": {"cell": {"a": 5.706}, "sites": [["Fe", "6b", 0, 0.5, 0.5], ["Fe", "8c", 0.25, 0.25, 0.25], ["Ni", "2a", 0, 0, 0]], "relaxed_in": "r²SCAN", "starting_structure": "a calculated one from the Open Quantum Materials Database"}, "ground_state": {"method": "r²SCAN", "program": "dft", "energy_above_hull_meV_per_atom": 2, "magnetic_order": "ferromagnetic"}, "notes_on_the_results": {"notes": ["Relaxing moves the nearest atoms: 14 Fe by between 0.10 Å inwards and 0.04 Å outwards.", "A learned potential (PET-OMat) gave DFT its first guess, and found no other low minimum by pushing the atoms around this vacancy."]}, "run_times": {"this_property": ["The learned potential PET-OMat, relaxations of a supercell with a vacancy (63 atoms, 1 defect position): 35 s on 16 vCPUs (AMD EPYC).", "r²SCAN relaxation in a fixed cell (63 atoms, 3×3×3 k-mesh, spin-polarised, 3 steps): 5 s on one H100 GPU.", "r²SCAN relaxation in a fixed cell (64 atoms, 3×3×3 k-mesh, spin-polarised, 4 steps): 29 s on 16 vCPUs (Intel Xeon).", "r²SCAN single point, 4 runs (spin-polarised): from 5 s (8 atoms, 6×6×6 k-mesh) to 2.9 min (63 atoms, 6×6×6 k-mesh) on 4 vCPUs, summing to 3.8 min.", "Together these used 32 vCPU-minutes and 5 s of an H100.", "Its runs, timed or not, include those on the perfect crystal, but not any shared ones behind its element's energy."]}}